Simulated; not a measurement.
{"step": "Rh(cod)(Cp)* → Rh(cyclo[CCHCHCHCH])(cod)* + H*", "abbreviations": {"cod": "1,5-cyclooctadiene, C8H12", "Cp": "cyclopentadienyl, C5H5"}, "face": "Rh(211)", "about": "Part of a network of reactions for the thermal atomic layer deposition of Rh on itself. The slab was cut from the crystal at rev-vdW-DF2's lattice (a = 3.811 Å), and is 8.4 Å thick, with its lowest 50% of atoms held. It has (111) terraces three atoms wide, between (100) steps. In rev-vdW-DF2's tests of this slab with Cl, CO and an adatom, a finer k-mesh than the energies' moved an energy of adsorption by up to 0.02 eV (1.3%), a wider cell (where the site was the same) by 0.006 eV (0.4%), and more held layers by 0.03 eV (1.7%), where the percentages are of those energies' mean size. The clean slab has no moment in rev-vdW-DF2, but r²SCAN+rVV10 has a magnetic state that is 2 meV an atom lower, which isn't used.", "method": "Plane-wave PAW DFT in our DFT code. rev-vdW-DF2 made the structures and vibrations, from starts that learned potentials proposed, and r²SCAN+rVV10, optB88-vdW and RPBE are single points on those structures. optB88-vdW is close kin to rev-vdW-DF2, so their agreement shows little, and RPBE has no dispersion, so it binds large fragments too weakly. A star marks what is adsorbed. Each fragment is alone in its cell on a clean face, where a film that grows is crowded and rough. Energies are electronic, with no zero-point energy unless they say so. The slab is Rh120, with its lowest 60 atoms held, in a cell of 1.78 nm² by 25 Å, with a dipole correction. Its k-mesh is 2×2 shifted for structures and 2×2 shifted for energies, which are extrapolated from a Gaussian smearing of 0.2 eV. Each energy had a search for lower electronic states. rev-vdW-DF2's also tested for a magnet, and the other methods have spin only where it found one. Wavenumbers are with the slab held still, so by the reduced mass the stretch of a bond to one of its atoms is too low, by up to about half where that atom is much the lighter. Reactants and products are each at their lowest found, and apart, from runs that aren't among those timed here. For a metal complex that any cycle doses, a whole silane, H2, O2, O3 and N2O, that is only among the forms in which it lands from the gas. Free molecules and solids were relaxed in rev-vdW-DF2 too, in cells and meshes of their own, and each method has one cutoff for them and the slab. Atoms count as bonded within 1.22 times the sum of their covalent radii plus 0.1 Å, and hollows of different stacking aren't told apart.", "search": "The learned potential PET-MAD began 18 scans and 40 guesses with the bonds half made, and refined the lowest, which it also tried at 24 other places. Another learned potential climbed from 32 copies of the lowest tops. DFT tried 2 of the lowest paths, and a lower one may exist. Moves between sites and conformers are taken to be faster than the step. One calculator jumped between all these structures, which is the likely cause of any warning on its trajectory's energy.", "known_errors": ["Against 15 barriers of small molecules on Ru, Rh, Ir and NiAl, derived from measurements (three are those of functionals that match molecular beams, one of them RPBE), the mean absolute error was 0.41 eV (46% of the mean size) in rev-vdW-DF2, 0.50 (55%) in r²SCAN+rVV10, 0.35 (39%) in optB88-vdW and 0.16 (18%) in RPBE. On average rev-vdW-DF2 put the 7 from the gas 0.56 eV (77%) too low, the 5 splittings on the surface 0.29 eV (31%) too low and the 3 recombinations 0.28 eV (22%) too high. In rev-vdW-DF2, 29 differences between them of over 0.2 eV (0.87 on average) were 58% off, and 86% had the right sign. So rev-vdW-DF2 missed our pass mark (0.2 eV and 25%, with differences under 50% off and 85% right in sign). RPBE met it. Trends between faces are barely tested. No measured case had a halogen, a precursor or a large ligand, or was on Mo or a silicide.", "In all 26 whole reactions that were checked against tabulated enthalpies (of metal halides, carbonyls and RuO₄), all four methods put the way from the gaseous precursor to the film too far uphill, by a mean 1.6 to 1.9 eV a molecule (47% to 57% of the mean size). Their spread doesn't show this error, and how it's shared among the steps is unknown.", "A random 162 steps were searched again on PET-MAD alone, about three times as hard and from another seed. In rev-vdW-DF2 its top was over 0.1 eV lower (about 14% of a typical barrier) in 24, and that much higher in 11. Only 10 of the lower ones were converged saddles that lead to the products, and those were at most 0.5 eV lower.", "As a test of the program alone, VASP made r²SCAN+rVV10 single points on the same structures for 1099 steps of smaller fragments without spin. Its barriers differed from our DFT code's by a mean 0.004 eV (0.6% of their mean size), and by at most 0.03."], "outcome": "The top is a saddle that was converged on DFT's forces, with a negative curvature along its mode. DFT relaxations from its two sides gave the structures before and after it. Those could stop at 0.05 eV/Å, so either may be a shelf and no true minimum.", "top_above_the_reactants_eV": {"rev-vdW-DF2": 0.47, "r²SCAN+rVV10": 0.38, "optB88-vdW": 0.62, "RPBE": 0.48, "range": "0.24 eV, 49% of their mean size (0.24 eV without RPBE)"}, "top_above_the_free_molecule_eV": {"rev-vdW-DF2": -2.7, "r²SCAN+rVV10": -3.38, "optB88-vdW": -2.45, "RPBE": 0.66, "range": "4.04 eV, 176% of their mean size (0.93 eV without RPBE)", "signs": "differ, but only by RPBE's"}, "reaction_energy_eV": {"rev-vdW-DF2": -1.13, "r²SCAN+rVV10": -1.21, "optB88-vdW": -1.06, "RPBE": -1.47, "range": "0.41 eV, 34% of their mean size (0.15 eV without RPBE)", "signs": "agree"}, "rates": {"about": "By transition-state theory, at kT/h over the highest in free energy of the top and the two sides, with no tunnelling, diffusion or count of equivalent paths. Where two fragments meet, a constant is per site, and is to be multiplied by both coverages. The adsorbate's atoms vibrate harmonically on a rigid slab, with imaginary modes and those under 50 cm⁻¹ raised to that, which understates the entropy of what is loosely bound.", "°C": [200, 300, 400], "forward": {"rev-vdW-DF2_zero_point_change_to_the_top_eV": -0.16, "rev-vdW-DF2_prefactor_over_the_top_at_300_°C_per_s": "1.2e+13", "log10_rate_constant_per_s": {"rev-vdW-DF2": [9.7, 10.4, 10.8], "r²SCAN+rVV10": [10.7, 11.1, 11.5], "optB88-vdW": [8.1, 9.1, 9.7], "RPBE": [9.6, 10.3, 10.8], "range": [2.6, 2.0, 1.8], "range_without_RPBE": [2.6, 2.0, 1.8]}}, "backward": {"rev-vdW-DF2_zero_point_change_to_the_top_eV": -0.06, "rev-vdW-DF2_prefactor_over_the_top_at_300_°C_per_s": "8.6e+12", "log10_rate_constant_per_s": {"rev-vdW-DF2": [-3.6, -0.6, 1.4], "r²SCAN+rVV10": [-3.5, -0.6, 1.5], "optB88-vdW": [-4.4, -1.3, 0.8], "RPBE": [-7.3, -3.7, -1.2], "range": [3.8, 3.1, 2.7], "range_without_RPBE": [0.9, 0.7, 0.7]}}, "from_the_gas": {"about": "Of an ideal gas that is trapped at every collision, and then either leaves or takes this step, on 15 sites a nm².", "collisions_per_site_and_s_at_10_Pa": [4900.0, 4400.0, 4100.0], "log10_chance_per_collision": {"rev-vdW-DF2": [0.0, 0.0, 0.0], "r²SCAN+rVV10": [0.0, 0.0, 0.0], "optB88-vdW": [0.0, 0.0, 0.0], "RPBE": [-10.5, -9.6, -9.0], "range": [10.5, 9.6, 9.0], "range_without_RPBE": [0.0, 0.0, 0.0]}}}, "in_rev-vdW-DF2": {"apart": {"Rh(cod)(Cp)*": "Rh to 5 Rh; C to 1 Rh (×5)", "Rh(cyclo[CCHCHCHCH])(cod)*": "Rh to 5 Rh; C to 1 Rh (×7); H to 1 Rh", "H*": "H to 2 Rh"}, "along_the_path": {"before": {"eV_against_the_top_on_the_structures_mesh": -0.26, "parting_C26–H27_Å": 1.14, "bonded": "Rh to 5 Rh; C to 1 Rh (×4); C to 2 Rh (×2); H to 1 Rh"}, "top": {"eV_against_the_top_on_the_structures_mesh": 0.0, "parting_C26–H27_Å": 1.57, "bonded": "Rh to 5 Rh; C to 1 Rh (×4); C to 2 Rh (×2); H to 1 Rh"}, "after": {"eV_against_the_top_on_the_structures_mesh": -0.54, "parting_C26–H27_Å": 2.93, "bonded": "Rh to 5 Rh; C to 1 Rh (×4); C to 2 Rh (×2); H to 3 Rh"}}, "at_the_top": {"bonds_to_the_slab_Å": {"Rh1–Rh(s)": [2.64, 2.67, 2.72, 2.86, 2.88], "C2–Rh(s)": [2.13], "C22–Rh(s)": [2.11], "C24–Rh(s)": [2.25], "C26–Rh(s)": [2.03, 2.18], "H27–Rh(s)": [1.63], "C28–Rh(s)": [2.19], "C30–Rh(s)": [2.3, 2.48]}, "own_bonds_Å": {"Rh1–C4": 2.19, "C2–C4": 1.47, "C4–C6": 1.53, "C6–C9": 1.54, "Rh1–C12": 2.19, "C9–C12": 1.52, "Rh1–C14": 2.2, "C12–C14": 1.41, "C14–C16": 1.5, "C2–C19": 1.51, "C16–C19": 1.54, "C22–C24": 1.46, "C24–C26": 1.44, "Rh1–C28": 2.38, "C26–C28": 1.5, "Rh1–H29": 1.91, "C28–H29": 1.14, "C22–C30": 1.45, "C28–C30": 1.48}, "bader_charge_e": -0.34, "bader_charges_e": {"Rh1": 0.23, "C2": -0.09, "C4": -0.09, "C6": 0.05, "C9": 0.05, "C12": -0.09, "C14": -0.09, "C16": 0.03, "C19": 0.04, "C22": -0.09, "C24": -0.09, "C26": -0.17, "C28": -0.15, "C30": -0.12}, "work_function_eV": {"clean": 5.14, "with_it": 4.23}, "d_band_centre_of_the_bonded_atoms_when_clean_eV": -1.77, "largest_move_of_a_slab_atom_Å": 0.19, "wavenumbers_cm-1": "788i 66 68 93 116 124 129 146 180 200 217 224 243 256 279 299 310 315 340 354 384 451 473 505 548 549 564 624 659 733 738 746 758 763 778 793 806 842 848 850 857 906 931 943 953 958 988 992 998 1014 1037 1079 1080 1110 1112 1134 1145 1159 1175 1207 1211 1260 1265 1283 1289 1293 1306 1314 1318 1329 1348 1383 1421 1426 1449 1454 1841 2468 2710 2752 2869 2888 2890 2897 2898 2922 2927 2947 2948 2982 3017 3066 3098", "structure_Å": "Rh1 0.00 0.00 1.01; C2 -2.42 0.96 2.23; H3 -3.50 0.76 2.35; C4 -1.56 -0.19 2.55; H5 -2.12 -1.12 2.36; C6 -0.82 -0.31 3.88; H7 -0.48 -1.36 3.98; H8 -1.54 -0.16 4.71; C9 0.40 0.60 4.04; H10 1.16 0.11 4.66; H11 0.13 1.53 4.56; C12 1.00 0.96 2.69; H13 2.07 0.75 2.55; C14 0.43 1.97 1.89; H15 1.16 2.48 1.22; C16 -0.70 2.89 2.26; H17 -0.31 3.64 2.97; H18 -0.94 3.47 1.34; C19 -2.01 2.29 2.82; H20 -2.82 3.03 2.65; H21 -1.94 2.18 3.92; C22 0.00 -4.68 1.72; H23 -0.16 -5.52 2.41; C24 1.27 -4.47 1.02; H25 2.12 -5.14 1.18; C26 1.37 -3.07 0.65; H27 2.71 -2.40 1.09; C28 0.19 -2.36 1.24; H29 0.54 -1.56 1.98; C30 -0.66 -3.40 1.85; H31 -1.39 -3.20 2.64; Rh(s) -0.10 1.18 -1.38; Rh(s) 0.46 -1.44 -1.45; Rh(s) 2.31 0.28 -0.66; Rh(s) -2.36 0.77 0.11; Rh(s) -1.63 -1.98 0.07; Rh(s) -1.33 -4.70 0.08; Rh(s) 0.98 -4.18 -1.19; Rh(s) 2.86 -2.36 -0.53"}}, "notes": ["Whatever has over nine atoms other than H is in a wider cell than the rest. Each energy is taken against its own cell's clean slab.", "In RPBE the reactant lies above the free molecule at this structure, so that method's rates here mean little."], "doubts": ["Some of these results are doubtful; see the notes after them."], "notes_on_the_results": {"doubts": ["Rh(cod)(Cp)* has a ring that lies on the slab, and holds its Rh by only one carbon, so it's well on the way to splitting.", "Rh(cyclo[CCHCHCHCH])(cod)* has a ring that lies on the slab, and holds its Rh by only one carbon, so it's well on the way to splitting."]}, "run_times": ["a search for a fragment's poses with the learned potential PET-MAD (151 atoms): 1,930 s on 16 vCPUs (Intel Xeon).", "a search for a step's saddles with the learned potential PET-MAD (151 atoms): 1,271 s on 16 vCPUs (Intel Xeon).", "rev-vdW-DF2 search for a saddle and its ends in our DFT code, with the learned potential PET-MAD choosing the steps, 2 runs (151 atoms): 1,156 to 2,546 s each on 16 vCPUs (AMD EPYC).", "rev-vdW-DF2 relaxation of a slab in our DFT code (120 atoms): 124 s on 16 vCPUs (AMD EPYC).", "rev-vdW-DF2 single point on a slab in our DFT code, with a search for lower electronic states, 3 runs (120 to 151 atoms): 351 to 938 s each on 16 vCPUs (Intel Xeon).", "r²SCAN+rVV10 single point on a slab in our DFT code, with a search for lower electronic states, 2 runs (120 to 151 atoms): 274 to 295 s each on 16 vCPUs (AMD EPYC).", "optB88-vdW single point on a slab in our DFT code, with a search for lower electronic states, 2 runs (120 to 151 atoms): 85 to 125 s each on 16 vCPUs (AMD EPYC, Intel Xeon).", "RPBE single point on a slab in our DFT code, with a search for lower electronic states, 2 runs (120 to 151 atoms): 74 to 174 s each on 16 vCPUs (AMD EPYC, Intel Xeon).", "searches for saddles and their ends with a learned potential, and not DFT (151 atoms): 17 s on one shared H100.", "rev-vdW-DF2 force constants of an adsorbate by finite differences in our DFT code, 6 runs (151 atoms): 1,416 to 3,919 s each on 16 vCPUs (AMD EPYC, Intel Xeon)."]}